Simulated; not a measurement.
{"formula": "Zr2Fe3Ge", "space_group": "P6_3/mmc", "property": "surface energy and work function", "of": {"face": "(1 0 -1 0)", "terminations": ["2 Ge, with 2 Fe at 0.74 Å beneath it as cut", "2 Fe, with Zr2Fe at 0.72 Å beneath it as cut"]}, "method": {"name": "r²SCAN on a slab", "program": "dft", "known_error": "In our r²SCAN tests on four faces of Fe and Ni, work functions were 0.25 to 1.0 eV too low, and Fe's mean surface energy matched measurement; other magnets' are untested."}, "notes": ["The slab was started in the crystal's magnetic order, and no other was tried at the face.", "The surface stress is rough: in our test on one face of a metal, it went from 0.8 to 1.9 N/m with the mesh and the thickness.", "The moments are sizes, for each element's outermost atoms, however deep those lie. Each is within a sphere whose radius is about 0.4 of its atom's shortest bond, so a change in that bond at the face changes the value by that alone.", "The slab's two sides differ, so its energy and stress are their means, and any pair of numbers is in the order of the terminations.", "The slab is bare and stoichiometric. A learned potential (PET-OMat) chose its cut and starting positions, from which r²SCAN relaxed it, with its middle held. A reconstruction may have been missed, and no other thickness was tried.", "The remaining notes are on the crystal's structure and ground state.", "r²SCAN puts the magnetic metals Cr, Fe and Co too low in energy beside many of their compounds, so one that has been made can seem unstable, most of all where that element is among its competing phases.", "r²SCAN can give a metal moments that are too large, or that the real one lacks, and can choose the wrong order."], "values": {"mean_surface_energy_J_per_m2": 2.24, "work_function_eV": [4.92, 3.96], "mean_tensile_surface_stress_averaged_over_directions_N_per_m": 0.8, "outer_atoms_move_out_from_slab_middle_A": [{"Ge": -0.16}, {"Fe": -0.17}], "moment_within_spheres_of_topmost_atoms_μB": [{"Fe": 2.67, "Zr": 0.51}, {"Fe": 2.76, "Zr": 0.62}], "their_moment_within_spheres_in_the_crystal_μB": [{"Fe": 2.34, "Zr": 0.65}, {"Fe": 2.34, "Zr": 0.65}]}, "structure": {"cell": {"a": 5.016, "c": 8.312}, "sites": [["Zr", "4f", "1/3", "2/3", 0.0646], ["Fe", "6h", 0.8286, 0.6572, 0.25], ["Ge", "2a", 0, 0, 0]], "relaxed_in": "r²SCAN", "starting_structure": "a calculated one from the Materials Project", "slab": {"atoms": 36, "thickness_A": 13.0, "surface_cell": {"a": 5.02, "b": 8.31, "gamma": 90.0}}}, "ground_state": {"method": "r²SCAN", "program": "dft", "energy_above_hull_meV_per_atom": 40, "magnetic_order": "ferrimagnetic"}, "notes_on_the_results": {"notes": ["The cut breaks 19.2 Zr–Fe (2.94 Å), 14.4 Fe–Ge (2.56 Å), 14.4 Zr–Ge (2.95 Å), 9.6 Fe–Fe (2.58 Å) and 4.8 Zr–Zr (3.09 Å) bonds per nm², for the two new faces together.", "Another cut of this face gives 2.22 J/m²."]}, "run_times": {"this_property": ["The learned potential PET-OMat, first guess at the structure, which DFT may not use (12 atoms): 11 s on 4 vCPUs (AMD EPYC).", "The learned potential PET-OMat, screening and relaxations of candidate slabs, 3 runs (at most 96 atoms): from 55 s (1 face) to 4.0 min (12 faces) on 16 vCPUs (AMD EPYC), summing to 6.9 min.", "r²SCAN relaxation in a fixed cell, 5 runs (spin-polarised, cell with vacuum, 5 steps): from 56 s (24 atoms, 64 k-points) to 3.0 min (48 atoms, 40 k-points) on 16 vCPUs (AMD EPYC), summing to 11 min.", "r²SCAN single point, 9 runs (spin-polarised): from 17 s (12 atoms, 968 k-points) to 2.6 min (48 atoms, 55 k-points, cell with vacuum) on 16 vCPUs (AMD EPYC), summing to 13 min.", "Together these used 8.3 vCPU-hours.", "These runs were for 5 cuts of its faces together."]}}